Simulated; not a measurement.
{"material": "amorphous Y₀.₆Er₀.₄O₁.₅ on SiGe", "family": "amorphous insulators on silicon, germanium and other cubic channels", "design": {"channel": "SiGe", "host": "Y", "guest": "Er", "share": 0.4, "nitrogen": 0}, "what": "one cell of amorphous Y₀.₆Er₀.₄O₁.₅", "formula": "Er16Y24O60", "method": "Quenched from the melt with the learned potential PET-MAD, which also gave the vibrations, and relaxed with its cell in r²SCAN (our DFT code). The gap with vibrations is from one snapshot, so its difference from the gap at rest is noisy. A gap is at Γ. It passes over one filled level for every 20 anions, and up to as many empty ones that are spread over fewer than ten atoms. The optical permittivity is from r²SCAN in VASP.", "check_against_measurements": {"summary": "This method failed its check, against internal photoemission from one group on 12 channels and photoemission from seven groups on silicon. Between channels, a change in the insulator's conduction edge over the channel's valence edge was 0.68 eV off (root mean square), where 0.5 was allowed and predicting no change gives 0.70. A change of insulator was 0.69 eV off for electrons, against 0.64, and 0.87 for holes, against 0.92. Without silica, both were about twice as far off as predicting no change. Against internal photoemission, the conduction edges of insulators other than silica lay 0.5 eV too low on silicon, on average, and 0.5 eV too high on germanium. Barriers for holes were 0.7 eV too high on average, and Al₂O₃'s and HfO₂'s on silicon 0.9 to 2.3 eV too high. Nine of the alloy channels weren't compared, SiGe among them. The channel's gap, which the barrier for electrons subtracts, is unchecked, as are the density, the permittivity and the bonds.", "properties": {}}, "known_limit": "Where our DFT code holds a lanthanide's 4f shell in the core, it uses pslibrary's PAW files with an added f projector. That projector was set by agreement with VASP, so a repeat in VASP isn't wholly independent.", "caveats": ["The learned potential treated Er as Y. DFT has Er with its 4f shell in the core, so the edges leave out any 4f levels.", "By our own rule, a cell is partly crystallised if its cations' strongest Bragg peak is over half a perfect crystal's. Glassy ones have 0.15 to 0.4 of it, and some lie between.", "The hybrid's gaps of these glasses can miss those of real films by about 2 eV either way. Silica's is 9.9 eV against a measured 8.9 (Afanas'ev and Stesmans, 2000)."], "quench_ps": 13.8, "partly_crystallised": true, "density_g_cm3": 6.341, "optical_permittivity_zz": 3.761, "gap_ev": {"r2scan": 3.808, "hse06": 4.808, "dielectric_dependent_pbe0": 5.683, "dielectric_dependent_pbe0_with_vibrations": 5.276}, "cations": {"Er": {"anions_around": 6.125, "median_bond_angstrom": 2.241}, "Y": {"anions_around": 6.042, "median_bond_angstrom": 2.281}}, "largest_force_left_ev_angstrom": 0.032, "structure_from_learned_potential": {"lattice_angstrom": [[11.562, 0.0, 0.0], [0.0, 11.562, 0.0], [0.0, 0.0, 11.562]], "sites_fractional": [["Y", 0.6969, 0.8687, 0.1252], ["Y", 0.4105, 0.3256, 0.6074], ["O", 0.5689, 0.918, 0.6532], ["Er", 0.34, 0.6042, 0.5049], ["Er", 0.6515, 0.3964, 0.7583], ["O", 0.4381, 0.4299, 0.4494], ["Y", 0.6202, 0.1188, 0.5939], ["Er", 0.2863, 0.4315, 0.8463], ["O", 0.8053, 0.1347, 0.5613], ["O", 0.2763, 0.2302, 0.4874], ["Y", 0.1313, 0.4055, 0.6066], ["O", 0.4632, 0.3519, 0.7875], ["Y", 0.0744, 0.5593, 0.332], ["Er", 0.0195, 0.0179, 0.2778], ["O", 0.293, 0.6041, 0.9267], ["O", 0.2921, 0.7575, 0.6105], ["O", 0.9074, 0.6381, 0.2989], ["Y", 0.2954, 0.357, 0.3358], ["O", 0.7538, 0.8114, 0.7744], ["O", 0.3334, 0.8215, 0.8376], ["Er", 0.9396, 0.8381, 0.7545], ["Y", 0.3766, 0.9183, 0.6775], ["Y", 0.39, 0.1757, 0.8393], ["O", 0.8958, 0.4552, 0.0917], ["O", 0.1449, 0.406, 0.2217], ["O", 0.5927, 0.8197, 0.9582], ["O", 0.9984, 0.1907, 0.3489], ["O", 0.7762, 0.2893, 0.3348], ["Y", 0.9389, 0.062, 0.9995], ["O", 0.5123, 0.6766, 0.4673], ["Y", 0.2256, 0.8097, 0.2045], ["O", 0.8143, 0.1627, 0.1282], ["Er", 0.5321, 0.409, 0.0835], ["O", 0.2083, 0.9609, 0.3169], ["Er", 0.3476, 0.0817, 0.3929], ["Y", 0.9005, 0.2732, 0.4791], ["Y", 0.9966, 0.7249, 0.0273], ["Y", 0.1991, 0.6824, 0.7608], ["O", 0.3338, 0.898, 0.0698], ["Er", 0.6956, 0.1947, 0.9811], ["O", 0.5785, 0.2234, 0.1403], ["O", 0.0466, 0.7394, 0.6369], ["Y", 0.906, 0.5695, 0.6538], ["Y", 0.4368, 0.0747, 0.1061], ["Er", 0.6022, 0.3474, 0.3918], ["Y", 0.6456, 0.9565, 0.8388], ["O", 0.0782, 0.5115, 0.7494], ["O", 0.0583, 0.9038, 0.092], ["O", 0.6097, 0.3175, 0.583], ["O", 0.3598, 0.3589, 0.0085], ["O", 0.8014, 0.7072, 0.5479], ["O", 0.8996, 0.2346, 0.919], ["O", 0.816, 0.954, 0.2591], ["O", 0.5648, 0.9815, 0.204], ["O", 0.1187, 0.653, 0.15], ["O", 0.9718, 0.463, 0.5049], ["O", 0.4363, 0.1311, 0.6557], ["Y", 0.8818, 0.1791, 0.7368], ["Er", 0.9283, 0.291, 0.1925], ["O", 0.0297, 0.2355, 0.6213], ["O", 0.5816, 0.5979, 0.0468], ["Y", 0.7752, 0.5761, 0.1789], ["O", 0.3031, 0.5114, 0.6655], ["O", 0.2806, 0.118, 0.9883], ["O", 0.2593, 0.0349, 0.776], ["O", 0.6942, 0.1466, 0.7785], ["Y", 0.5155, 0.6293, 0.2766], ["Y", 0.6919, 0.1123, 0.2671], ["O", 0.0493, 0.1558, 0.1219], ["O", 0.7661, 0.9917, 0.9804], ["O", 0.6782, 0.731, 0.2629], ["O", 0.3678, 0.6895, 0.1659], ["O", 0.2468, 0.2839, 0.7268], ["O", 0.9727, 0.0189, 0.8049], ["O", 0.6659, 0.3754, 0.9452], ["O", 0.1335, 0.3997, 0.9701], ["O", 0.6481, 0.5858, 0.7368], ["O", 0.0849, 0.7959, 0.8742], ["Er", 0.203, 0.2554, 0.084], ["Y", 0.425, 0.74, 0.9899], ["O", 0.2029, 0.4777, 0.4484], ["O", 0.2066, 0.7009, 0.3755], ["O", 0.3232, 0.187, 0.2353], ["O", 0.8984, 0.6235, 0.8598], ["Er", 0.1859, 0.132, 0.6346], ["O", 0.8468, 0.3937, 0.7292], ["Er", 0.7107, 0.667, 0.9032], ["Er", 0.2548, 0.5279, 0.1018], ["Y", 0.9544, 0.4267, 0.9059], ["Er", 0.1511, 0.8363, 0.4916], ["O", 0.5482, 0.1533, 0.4081], ["O", 0.3949, 0.4683, 0.2174], ["O", 0.2627, 0.9858, 0.5388], ["O", 0.5249, 0.0851, 0.9367], ["Er", 0.633, 0.7297, 0.614], ["O", 0.6303, 0.478, 0.2556], ["O", 0.9904, 0.8887, 0.4149], ["Y", 0.8348, 0.789, 0.3775], ["Y", 0.211, 0.9424, 0.9325], ["O", 0.8141, 0.7262, 0.0604]]}, "structure_after_r2scan": {"lattice_angstrom": [[11.373, -0.417, -0.02], [-0.417, 11.376, 0.172], [-0.02, 0.172, 11.696]], "sites_fractional": [["Y", 0.7022, 0.8629, 0.1206], ["Y", 0.4132, 0.3418, 0.5982], ["O", 0.5668, 0.9254, 0.658], ["Er", 0.334, 0.6228, 0.5153], ["Er", 0.6612, 0.3844, 0.7528], ["O", 0.4442, 0.444, 0.4185], ["Y", 0.6134, 0.1234, 0.5916], ["Er", 0.3019, 0.4354, 0.8471], ["O", 0.8001, 0.141, 0.5587], ["O", 0.279, 0.2309, 0.4867], ["Y", 0.1255, 0.4136, 0.6217], ["O", 0.4722, 0.3639, 0.7699], ["Y", 0.0672, 0.5612, 0.3535], ["Er", 0.0262, 0.0155, 0.2691], ["O", 0.2781, 0.6016, 0.9337], ["O", 0.2844, 0.7653, 0.6153], ["O", 0.8999, 0.6318, 0.308], ["Y", 0.2795, 0.3575, 0.3369], ["O", 0.7457, 0.8111, 0.7765], ["O", 0.3403, 0.8234, 0.8438], ["Er", 0.9375, 0.834, 0.7687], ["Y", 0.3721, 0.928, 0.6829], ["Y", 0.3962, 0.1795, 0.8418], ["O", 0.9135, 0.47, 0.0873], ["O", 0.1167, 0.4144, 0.2445], ["O", 0.5972, 0.8116, 0.9618], ["O", 0.9838, 0.1817, 0.3408], ["O", 0.7814, 0.3129, 0.3246], ["Y", 0.9478, 0.0704, 0.9977], ["O", 0.5134, 0.6873, 0.4799], ["Y", 0.2401, 0.8031, 0.2221], ["O", 0.8238, 0.1708, 0.1236], ["Er", 0.5252, 0.4025, 0.0676], ["O", 0.2141, 0.9588, 0.3212], ["Er", 0.3467, 0.0855, 0.4005], ["Y", 0.9034, 0.2768, 0.4697], ["Y", 0.9905, 0.7243, 0.0364], ["Y", 0.1945, 0.6858, 0.7713], ["O", 0.3403, 0.8864, 0.0787], ["Er", 0.7028, 0.1983, 0.9822], ["O", 0.5866, 0.2217, 0.137], ["O", 0.0372, 0.7469, 0.646], ["Y", 0.8914, 0.5775, 0.6567], ["Y", 0.4462, 0.069, 0.1112], ["Er", 0.5993, 0.3352, 0.3746], ["Y", 0.6432, 0.9565, 0.8424], ["O", 0.0795, 0.5151, 0.7643], ["O", 0.049, 0.9106, 0.0883], ["O", 0.6087, 0.3259, 0.5648], ["O", 0.3818, 0.3199, 0.9693], ["O", 0.7968, 0.719, 0.548], ["O", 0.9039, 0.2386, 0.9137], ["O", 0.826, 0.952, 0.2509], ["O", 0.58, 0.9753, 0.199], ["O", 0.114, 0.6639, 0.163], ["O", 0.9714, 0.4745, 0.5125], ["O", 0.4295, 0.1401, 0.6516], ["Y", 0.8825, 0.1824, 0.7336], ["Er", 0.9542, 0.2983, 0.187], ["O", 0.0321, 0.2353, 0.613], ["O", 0.5442, 0.5786, 0.994], ["Y", 0.7796, 0.5585, 0.1854], ["O", 0.3081, 0.524, 0.6725], ["O", 0.287, 0.1071, 0.999], ["O", 0.2551, 0.0364, 0.7825], ["O", 0.6885, 0.1644, 0.7748], ["Y", 0.5124, 0.6153, 0.3004], ["Y", 0.7083, 0.1103, 0.263], ["O", 0.0634, 0.1641, 0.1237], ["O", 0.7681, 0.9983, 0.9784], ["O", 0.6755, 0.7159, 0.2577], ["O", 0.3702, 0.669, 0.1848], ["O", 0.2465, 0.2919, 0.7282], ["O", 0.9682, 0.0208, 0.8043], ["O", 0.678, 0.3805, 0.9399], ["O", 0.1458, 0.3925, 0.9829], ["O", 0.677, 0.5765, 0.7231], ["O", 0.0838, 0.794, 0.8825], ["Er", 0.2353, 0.2528, 0.0859], ["Y", 0.4231, 0.7287, 0.997], ["O", 0.2082, 0.4768, 0.4608], ["O", 0.2052, 0.7057, 0.3937], ["O", 0.328, 0.1846, 0.2441], ["O", 0.8938, 0.632, 0.8548], ["Er", 0.187, 0.1361, 0.6402], ["O", 0.8561, 0.3901, 0.7275], ["Er", 0.7025, 0.6566, 0.8995], ["Er", 0.2189, 0.5268, 0.1025], ["Y", 0.9564, 0.4313, 0.9042], ["Er", 0.142, 0.84, 0.4988], ["O", 0.5494, 0.144, 0.4022], ["O", 0.3502, 0.4179, 0.1681], ["O", 0.2506, 0.9918, 0.5465], ["O", 0.529, 0.082, 0.9383], ["Er", 0.6365, 0.7353, 0.6237], ["O", 0.6078, 0.4706, 0.2337], ["O", 0.9917, 0.8843, 0.4061], ["Y", 0.8285, 0.7856, 0.3743], ["Y", 0.2167, 0.936, 0.9423], ["O", 0.8028, 0.7092, 0.0585]]}, "run_times": ["r²SCAN and HSE06 on the channel's crystal in our DFT code (8 atoms): 40 s on 16 vCPUs (AMD EPYC).", "melt, quench and vibrations of the glass with PET-MAD, 6 runs (100 atoms): 2,174 to 2,250 s each on 4 vCPUs (AMD EPYC).", "r²SCAN relaxation of the glass in our DFT code, 6 runs (100 atoms): 109 to 441 s each on 16 vCPUs (AMD EPYC, Intel Xeon).", "levels of the glass in our DFT code, once with HSE06 and twice with dielectric-dependent PBE0, 6 runs (100 atoms): 219 to 550 s each on 16 vCPUs (AMD EPYC, Intel Xeon).", "melt and quench of the insulator on the channel with PET-MAD, 10 runs (219 atoms): 588 to 1,283 s each on 16 vCPUs (AMD EPYC, Intel Xeon).", "r²SCAN relaxation of the stack in our DFT code, 10 runs (219 atoms): 233 to 487 s each on 16 vCPUs (AMD EPYC, Intel Xeon)."]}